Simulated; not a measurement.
{"formula": "Ca2AuGe2", "space_group": "C2/m", "property": "plasma frequency and Fermi velocity", "method": {"name": "r²SCAN", "program": "The DFT code and BoltzTraP2 26.3.1", "known_error": "In our tests on 28 metals, its plasma frequencies missed the measured ones by 13% in the median and were mostly too high, most of all in the magnets Fe and FeSn, at 1.7 and 2.6 times the measured."}, "notes": ["BoltzTraP2 interpolated the bands from 707 irreducible k-points. The sums over the Fermi surface are at 300 K, without spin–orbit coupling. The plasma frequency is Drude's, unscreened. All electrons are taken to have one mean free path λ, which isn't calculated. Correlations that make electrons heavier are left out."], "structure": {"cell": {"a": 10.72, "b": 4.467, "c": 10.757, "beta": 118.54}, "sites": [["Ca", "4i", 0.0231, 0, 0.3315], ["Ca", "4i", 0.1895, 0, 0.108], ["Au", "4i", 0.2662, 0, 0.6632], ["Ge", "4i", 0.3671, 0, 0.4423], ["Ge", "4i", 0.4813, 0, 0.1083]], "relaxed_in": "r²SCAN", "starting_structure": "a calculated one from the Alexandria database"}, "values": {"plasma_frequency_eV": 3.14, "rms_fermi_velocity_1e5_m_per_s": 5.41, "resistivity_times_mean_free_path_1e-16_ohm_m2": 28.1, "lowest_plasma_frequency_eV": 2.02, "highest_plasma_frequency_eV": 3.96, "resistivity_times_mean_free_path_along_best_axis_1e-16_ohm_m2": 19.2, "resistivity_times_mean_free_path_along_worst_axis_1e-16_ohm_m2": 61.9}, "ground_state": {"method": "r²SCAN", "program": "dft", "energy_above_hull_meV_per_atom": 11, "magnetic_order": "none"}, "notes_on_the_results": {"notes": ["The plasma frequency is 3.96 eV along b, 3.15 at 13° from a and 2.02 at 13° from the normal to the ab plane, with a root mean square of 3.14. On their own k-mesh, these sums have 0.29 states per eV and atom at the Fermi level.", "The resistivity times λ is 19.2 × 10⁻¹⁶ Ω m² along b, 26.0 at 9° from a and 61.9 at 9° from the normal to the ab plane, with a harmonic mean of 28.1."]}, "run_times": {"this_property": ["r²SCAN single point with band energies, 5 runs (10 atoms, 240 k-points): from 17 s (bands at 128 k-points) to 29 s (bands at 707 k-points) on 16 vCPUs (AMD EPYC), summing to 1.9 min.", "BoltzTraP2, band interpolation and Boltzmann transport, 3 runs (10 atoms, 4 bands): from 3 s (128 irreducible k-points) to 5 s (707 irreducible k-points) on 4 vCPUs (AMD EPYC), summing to 11 s.", "Together these used 32 vCPU-minutes."]}}